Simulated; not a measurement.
{"formula": "TaRh2Cu", "space_group": "Fm-3m", "property": "relaxed structure and formation energy", "method": {"name": "r²SCAN", "program": "dft", "known_error": "On alloys and other crystals with few anions or none in our tests, it missed measured formation enthalpies by 0.05 eV per atom and volumes by 1.5% on average. Its competing phases and elements may have used any of our builds. Put on one zero, their energies agreed within 0.13 meV per atom in nine of ten, but about one magnetic run in fifty ended in another state."}, "notes": ["A learned potential took the relaxation's first steps, and DFT finished it. No distortion of lower symmetry was looked for, except any that an order of spins or orbitals brings, so the crystal may be unstable against one.", "The values with spin–orbit coupling rest on a further run, with no atom moved. All the others leave it out.", "The hull is built from a list of measured and predicted phases of these elements, in the same method. Most of those were relaxed by a learned potential and then loosely by DFT, which in a few left the potential's cell as it was.", "In our tests the cohesive energies of 22 transition metals missed by 0.4 eV per atom on average, and a compound carries its elements' errors in proportion.", "The states at the Fermi level are averaged over about 0.1 eV.", "The formation energy is relative to bcc Ta, fcc Rh and fcc Cu.", "The relaxed crystal is itself among the listed phases, one from the Materials Project."], "values": {"formation_energy_eV_per_atom": -0.495, "energy_above_hull_meV_per_atom": 0, "cohesive_energy_eV_per_atom": 6.18, "band_gap_eV": 0.0, "states_at_fermi_level_per_eV_per_atom": 0.23, "unenhanced_sommerfeld_coefficient_mJ_per_K2_per_mol_of_atoms": 0.55, "density_g_per_cm3": 13.21, "volume_Å3_per_atom": 14.15, "magnetic_order": "none", "formation_energy_with_spin_orbit_eV_per_atom": -0.498, "band_gap_with_spin_orbit_eV": 0.0, "states_at_fermi_level_with_spin_orbit_per_eV_per_atom": 0.22, "dimensions_of_bonding": 3, "is_polar": false, "nearest_neighbours_Å": {"Rh–Cu": 2.64, "Ta–Rh": 2.64}, "neighbours": {"Ta": "8 Rh at 2.64 Å and 6 Cu at 3.05 Å", "Rh": "4 Cu at 2.64 Å, 4 Ta at 2.64 Å and 6 Rh at 3.05 Å", "Cu": "8 Rh at 2.64 Å and 6 Ta at 3.05 Å"}, "lowest_mixture_of_other_formulas": [{"formula": "TaRh2", "space_group": "I4_1/amd", "share_of_atoms": 0.75, "formation_energy_eV_per_atom": -0.633, "structure_is_from": "our own calculations"}, {"formula": "Cu", "share_of_atoms": 0.25}], "energy_above_that_mixture_meV_per_atom": -20}, "structure": {"cell": {"a": 6.095}, "sites": [["Ta", "4a", 0, 0, 0], ["Rh", "8c", 0.25, 0.25, 0.25], ["Cu", "4b", 0.5, 0.5, 0.5]], "relaxed_in": "r²SCAN", "before_relaxation": {"source": "a calculated one from the Open Quantum Materials Database", "space_group": "Fm-3m", "cell": {"a": 6.146}, "sites": [["Ta", "4a", 0, 0, 0], ["Rh", "8c", 0.25, 0.25, 0.25], ["Cu", "4b", 0.5, 0.5, 0.5]]}}, "notes_on_the_results": {"notes": ["Another structure of this formula, one from Alexandria in space group I4/mmm, lies 6 meV per atom above the crystal.", "No lower state came from starting with parallel spins.", "Its electrons could fill whole bands, but these overlap the next by at least 1.35 eV."]}, "run_times": {"relaxation_and_ground_state": ["The learned potential PET-MAD, first guess at the structure, which DFT may not use (4 atoms): 17 s on 4 vCPUs (AMD EPYC).", "r²SCAN single point, 4 runs (4 atoms): from 4 s (8×8×8 k-mesh, light settings) to 5 s (8×8×8 k-mesh, spin-polarised, light settings) on 4 vCPUs (Intel Xeon), summing to 19 s.", "r²SCAN relaxation, 2 runs (4 atoms): 7 s (9×9×9 k-mesh, 4 steps) and 11 s (16×16×16 k-mesh, 3 steps) on 4 vCPUs (Intel Xeon).", "r²SCAN single point with band energies (4 atoms, 9×9×9 k-mesh, bands at 132 k-points): 8 s on 4 vCPUs (Intel Xeon).", "r²SCAN single point with density of states (4 atoms, 13×13×13 k-mesh): 8 s on 4 vCPUs (Intel Xeon).", "r²SCAN+SOC single point with density of states (4 atoms, 13×13×13 k-mesh): 14 s on 16 vCPUs (Intel Xeon).", "Together these used 8.4 vCPU-minutes."]}}